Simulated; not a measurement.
{"conductor": "Cu (fcc)", "boundary": "Σ3 (112)[1-10] symmetric tilt boundary", "disorientation_deg": 60.0, "guest": "Ni", "series": ["The resistance that guests add to the Σ3 (112)[1-10] symmetric tilt boundary of Cu (fcc)", "The resistance that Ni adds to conductors' grain boundaries"], "method": "Landauer transmission at zero bias between two semi-infinite perfect crystals, from plane-wave PAW DFT in our DFT code, in r²SCAN, PBEsol and LAK (the meta-GGA of Lebeda, Aschebrock and Kümmel), all on one structure. The junction's potential comes from a slab of 79 atoms, with about 15 Å or more of each crystal, k-points that span 38 Å or more, a Gaussian smearing of 0.1 eV and no search for lower electronic states. Each crystal's potential comes from a bulk run of its own. The plane waves fade out smoothly around 480 eV in r²SCAN, 360 eV in PBEsol and 570 eV in LAK. The conductance per area, G, is averaged over the electrons' energies at 300 K, with the atoms at rest, and is summed over 1,981 inequivalent k-points in r²SCAN, which the program refined. With G₁ and G₂ the perfect crystals' ballistic conductances, the specific resistance is 1/G − (1/G₁ + 1/G₂)/2, a formula that takes the arriving electrons' directions to be randomised. 1 fΩ m² is 10⁻¹⁵ Ω m². Those sizes and methods are of the cell with 6.39 guests per nm². The clean boundary has the same cutoffs, in its own repeat.", "structure_found_by": "The clean boundary is flat, ordered and at 0 K. 1,000 trials on interatomic potentials, ranked by the learned potential PET-MAD, proposed its forms. r²SCAN relaxed the best in a periodic bicrystal, whose boundaries are about 21 Å apart, and this is the lowest that ended soundly, or the simplest that ties with it. It was then set between two perfect crystals at r²SCAN's lattice, which were held at the offset of that bicrystal's grains, and r²SCAN relaxed the 27 Å between them again, in a slab with about 7 Å or more of each. At 1.6 guests per nm², a learned potential proposed the guest's sites, r²SCAN relaxed 9 of them, and the lowest sound one was taken. Each denser cell starts from that site in a smaller repeat, with no new search, so it needn't be the lowest form at its coverage, and whether it would form wasn't calculated. Every cell was relaxed as a bicrystal with guests at one of its two boundaries, whose grains could part and slide, and then between perfect crystals as the clean one was. The guests are an ordered array, and not a random one. The dilute guest had no moment over 0.1 μB, so no cell has spin.", "tests": "On 15 ordered grain boundaries in 11 conductors, 25 Å of each crystal in the slab changed the resistance by at most 0.5%. Relaxing a region about 10 Å thicker around each of those boundaries changed its resistance by at most 2%. As a second code, SIESTA with TBtrans repeated 200 of our smaller ordered boundaries in PBEsol, on the same structures and by the same formula. Of those, 95 had a guest, and 183 were drawn at random. It gave no result on 2 more. Our DFT code's whole resistance differed from SIESTA's by a median 1.3%, and by at most 20%. In seven null tests, in which the guest was the host's own atom in a shaken supercell, the resistance came within 1.5% of the clean boundary's, and our margin for a real change is twice that. Without the refined run, what the guests add in the main method moved by a median 0.2% of the clean boundary's resistance, and by at most 3%, in 51 cells of 19 cases. A null test at copper's coherent twin was then 3.6% off, so without that run the margin is 7% at a boundary that reflects under a tenth.", "lab_check": "We found no usable measurement of what a known amount of an impurity adds to a boundary's resistance. On elemental metals' clean boundaries this method missed its lab check, as in earlier studies, since real polycrystals resisted up to several times as much.", "the_dilute_site": {"about": "In r²SCAN, PBEsol and RPBE, on r²SCAN's structures, scaled to each method's lattice, at a fixed length and at 0 K. A negative energy favours the boundary over the guest's lowest site in the bulk. In 20 tests, twice the area moved such an energy by about 0.04 eV on average (3 to 6% of the mean size), and by 0.2 eV at most. The lab check above isn't of these energies.", "sort": "in place of Cu", "distance_from_the_boundary's_plane_A": 2.96, "segregation_energy_eV": {"r²SCAN": -0.02, "PBEsol": -0.01, "RPBE": -0.02}}, "by_coverage": [{"guests_per_nm2": 1.6, "guests'_spacing_along_their_rows_and_between_those_A": [8.0, 7.8], "doubts": ["Some of these results are doubtful; see the notes after them."], "results": {"r²SCAN": {"specific_resistance_fOhm_m2": 0.121, "conductance_per_fOhm_m2": 0.991, "perfect_crystal's_ballistic_conductance_per_fOhm_m2": 1.13, "percent_of_channels_reflected": 12.0, "program's_estimate_of_the_k_sum's_error_in_the_conductance_percent": 0.3}, "PBEsol": {"specific_resistance_fOhm_m2": 0.121, "conductance_per_fOhm_m2": 0.9927, "perfect_crystal's_ballistic_conductance_per_fOhm_m2": 1.13, "percent_of_channels_reflected": 12.0, "program's_estimate_of_the_k_sum's_error_in_the_conductance_percent": 0.3}, "LAK": {"specific_resistance_fOhm_m2": 0.126, "conductance_per_fOhm_m2": 0.9848, "perfect_crystal's_ballistic_conductance_per_fOhm_m2": 1.12, "percent_of_channels_reflected": 12.4, "program's_estimate_of_the_k_sum's_error_in_the_conductance_percent": 0.4}}, "clean_boundary's_specific_resistance_fOhm_m2": {"r²SCAN": 0.105, "PBEsol": 0.104, "LAK": 0.109}, "added_resistance_fOhm_m2": {"r²SCAN": 0.016, "PBEsol": 0.017, "LAK": 0.017}, "added_as_percent_of_the_clean": {"r²SCAN": 16, "PBEsol": 16, "LAK": 16}, "agreement": "All 3 methods with a value have it raise the resistance, by 16%.", "in_r²SCAN": {"guest's_neighbours_within_1.25_times_its_shortest_bonds_A": {"Cu": [2.4, 2.4, 2.43, 2.43, 2.45, 2.45, 2.46, 2.49, 2.49, 2.52, 2.52]}, "widening_over_the_clean_boundary_A": -0.01, "grains'_slide_from_the_start_A": 0.06, "largest_change_in_a_distance_under_3.5_A_from_the_start_A": 0.06, "guest's_Bader_charge_e": -0.11}, "notes_on_the_results": {"doubts": ["In r²SCAN and PBEsol and LAK this cell or the clean one lacks the second, refined self-consistent run, so their difference is less sure."]}}, {"guests_per_nm2": 3.19, "guests'_spacing_along_their_rows_and_between_those_A": [5.1, 6.2], "doubts": ["Some of these results are doubtful; see the notes after them."], "results": {"r²SCAN": {"specific_resistance_fOhm_m2": 0.139, "conductance_per_fOhm_m2": 0.9743, "perfect_crystal's_ballistic_conductance_per_fOhm_m2": 1.13, "percent_of_channels_reflected": 13.6, "program's_estimate_of_the_k_sum's_error_in_the_conductance_percent": 0.3}, "PBEsol": {"specific_resistance_fOhm_m2": 0.139, "conductance_per_fOhm_m2": 0.9758, "perfect_crystal's_ballistic_conductance_per_fOhm_m2": 1.13, "percent_of_channels_reflected": 13.5, "program's_estimate_of_the_k_sum's_error_in_the_conductance_percent": 0.3}, "LAK": {"specific_resistance_fOhm_m2": 0.145, "conductance_per_fOhm_m2": 0.9681, "perfect_crystal's_ballistic_conductance_per_fOhm_m2": 1.13, "percent_of_channels_reflected": 14.0, "program's_estimate_of_the_k_sum's_error_in_the_conductance_percent": 0.2}}, "clean_boundary's_specific_resistance_fOhm_m2": {"r²SCAN": 0.105, "PBEsol": 0.104, "LAK": 0.109}, "added_resistance_fOhm_m2": {"r²SCAN": 0.034, "PBEsol": 0.035, "LAK": 0.035}, "added_as_percent_of_the_clean": {"r²SCAN": 33, "PBEsol": 33, "LAK": 32}, "agreement": "All 3 methods with a value have it raise the resistance, by 32% to 33%.", "in_r²SCAN": {"guest's_neighbours_within_1.25_times_its_shortest_bonds_A": {"Cu": [2.4, 2.4, 2.42, 2.42, 2.45, 2.45, 2.47, 2.49, 2.49, 2.53, 2.53]}, "widening_over_the_clean_boundary_A": -0.02, "grains'_slide_from_the_start_A": 0.03, "largest_change_in_a_distance_under_3.5_A_from_the_start_A": 0.1, "guest's_Bader_charge_e": -0.11}, "notes_on_the_results": {"doubts": ["In r²SCAN and PBEsol and LAK this cell or the clean one lacks the second, refined self-consistent run, so their difference is less sure."]}}, {"guests_per_nm2": 6.39, "guests'_spacing_along_their_rows_and_between_those_A": [2.5, 6.2], "doubts": ["Some of these results are doubtful; see the notes after them."], "results": {"r²SCAN": {"specific_resistance_fOhm_m2": 0.189, "conductance_per_fOhm_m2": 0.9291, "perfect_crystal's_ballistic_conductance_per_fOhm_m2": 1.13, "percent_of_channels_reflected": 17.6, "program's_estimate_of_the_k_sum's_error_in_the_conductance_percent": 0.2}, "PBEsol": {"specific_resistance_fOhm_m2": 0.19, "conductance_per_fOhm_m2": 0.9297, "perfect_crystal's_ballistic_conductance_per_fOhm_m2": 1.13, "percent_of_channels_reflected": 17.6, "program's_estimate_of_the_k_sum's_error_in_the_conductance_percent": 0.2}, "LAK": {"specific_resistance_fOhm_m2": 0.194, "conductance_per_fOhm_m2": 0.9238, "perfect_crystal's_ballistic_conductance_per_fOhm_m2": 1.13, "percent_of_channels_reflected": 17.9, "program's_estimate_of_the_k_sum's_error_in_the_conductance_percent": 0.2}}, "clean_boundary's_specific_resistance_fOhm_m2": {"r²SCAN": 0.105, "PBEsol": 0.104, "LAK": 0.109}, "added_resistance_fOhm_m2": {"r²SCAN": 0.084, "PBEsol": 0.086, "LAK": 0.085}, "added_as_percent_of_the_clean": {"r²SCAN": 80, "PBEsol": 82, "LAK": 78}, "agreement": "All 3 methods with a value have it raise the resistance, by 78% to 82%.", "in_r²SCAN": {"guest's_neighbours_within_1.25_times_its_shortest_bonds_A": {"Cu": [2.39, 2.39, 2.41, 2.41, 2.44, 2.44, 2.47, 2.48, 2.48], "Ni": [2.53, 2.53]}, "widening_over_the_clean_boundary_A": -0.05, "grains'_slide_from_the_start_A": 0.01, "largest_change_in_a_distance_under_3.5_A_from_the_start_A": 0.16, "guest's_Bader_charge_e": -0.11}, "notes_on_the_results": {"doubts": ["In r²SCAN and PBEsol and LAK this cell or the clean one lacks the second, refined self-consistent run, so their difference is less sure."]}}], "the_boundary": {"about": "In r²SCAN, for the clean boundary in the periodic bicrystal. A bond joins atoms within 3.05 Å. An atom is disturbed if its neighbours lie, as a root mean square, over a tenth of the shortest bond from their places in either grain.", "lattice_constants_A": [3.576, 3.576, 3.576], "energy_J_m2": 0.663, "excess_volume_A3_per_A2": 0.1, "repeat's_area_A2": 15.7, "the_boundary's_plane_is": "no mirror or glide plane", "disturbed_atoms_per_nm2": 57.5, "net_bonds_missing_per_nm2": 6.4, "shortest_distances_A": {"bicrystal": {"Cu–Cu": 2.41}, "bulk": {"Cu–Cu": 2.53}}}, "structure_at_6.39_guests_per_nm2": {"guest's_place_among_the_atoms_between_counted_from_0": 22, "repeat_in_the_plane_A": [[2.5284, 0.0, 0.0], [0.0, 6.1932, 0.0]], "lower_crystal": {"fills_the_heights_below_A": 7.465, "vectors_A": [[-2.5284, 0.0, 0.0], [0.0, -6.1932, 0.0], [1.2642, -2.0644, 0.7299]], "atoms_A": [["Cu", -0.001, 2.556, 10.75]]}, "atoms_between_A": [["Cu", -0.001, 4.623, 7.829], ["Cu", 1.263, 2.562, 8.56], ["Cu", -0.001, 0.501, 9.286], ["Cu", 1.263, 4.631, 10.015], ["Cu", -0.002, 2.57, 10.749], ["Cu", 1.263, 0.509, 11.473], ["Cu", -0.002, 4.639, 12.196], ["Cu", 1.263, 2.578, 12.943], ["Cu", -0.002, 0.518, 13.657], ["Cu", 1.263, 4.646, 14.375], ["Cu", -0.002, 2.585, 15.148], ["Cu", 1.263, 0.529, 15.835], ["Cu", -0.002, 4.654, 16.547], ["Cu", 1.262, 2.596, 17.372], ["Cu", -0.002, 0.546, 17.997], ["Cu", 1.263, 4.661, 18.706], ["Cu", -0.002, 2.64, 19.677], ["Cu", 1.263, 0.511, 20.115], ["Cu", 1.262, 4.345, 21.092], ["Cu", 1.263, 2.119, 22.105], ["Cu", -0.002, 6.214, 22.149], ["Cu", -0.002, 3.956, 23.243], ["Ni", 1.263, 5.885, 24.146], ["Cu", -0.002, 1.754, 24.443], ["Cu", 1.263, 3.75, 25.394], ["Cu", -0.002, 5.798, 26.194], ["Cu", 1.263, 1.669, 26.734], ["Cu", -0.002, 3.703, 27.573], ["Cu", 1.263, 5.778, 28.324], ["Cu", -0.002, 1.643, 28.979], ["Cu", 1.262, 3.7, 29.754], ["Cu", -0.002, 5.766, 30.491], ["Cu", 1.263, 1.633, 31.188], ["Cu", -0.002, 3.691, 31.937], ["Cu", 1.262, 5.757, 32.669], ["Cu", -0.002, 1.624, 33.386], ["Cu", 1.262, 3.684, 34.122]], "upper_crystal": {"fills_the_heights_above_A": 34.485, "vectors_A": [[2.5284, 0.0, 0.0], [0.0, 6.1932, 0.0], [-1.2642, 2.0644, 0.7299]], "atoms_A": [["Cu", -0.002, 3.682, 31.93]]}}, "notes_on_the_results": {"doubts": ["In r²SCAN the guest hardly binds to this boundary, if at all, so it wouldn't gather there. Its site lies 3.0 Å from the plane, inside a grain."]}, "run_times": ["r²SCAN relaxation between two leads, in our DFT code (57 atoms): 13 s on one H200.", "r²SCAN relaxation of a bicrystal and its third vector, in our DFT code, 4 runs (116 to 232 atoms): 161 to 872 s each on 32 vCPUs (AMD EPYC, Intel Xeon).", "r²SCAN relaxation between two leads, in our DFT code, 3 runs (57 to 228 atoms): 95 to 861 s each on 32 vCPUs (AMD EPYC, Intel Xeon).", "r²SCAN transmission in our DFT code, 2 runs (79 to 316 atoms): 55 to 301 s each on one H100.", "PBEsol transmission in our DFT code, 2 runs (79 to 316 atoms): 60 to 359 s each on one H100.", "LAK transmission in our DFT code (316 atoms): 457 s on one H100.", "LAK transmission in our DFT code, 3 runs (79 to 158 atoms): 373 to 3,805 s each on 32 vCPUs (AMD EPYC, Intel Xeon).", "r²SCAN transmission in our DFT code, 2 runs (79 to 158 atoms): 960 to 1,918 s each on 32 vCPUs (AMD EPYC, Intel Xeon).", "PBEsol transmission in our DFT code, 2 runs (79 to 158 atoms): 1,305 to 2,157 s each on 32 vCPUs (AMD EPYC, AMD EPYC 9755).", "r²SCAN relaxation of a bicrystal and its third vector, in our DFT code, 2 runs (58 atoms): 182 to 203 s each on 16 vCPUs (Intel Xeon, Intel Xeon 6975P-C)."]}